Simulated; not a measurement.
{"formula": "NiPd14Sb", "space_group": "Amm2", "property": "electric field gradients and quadrupole couplings", "method": {"name": "r²SCAN", "program": "our DFT code", "known_error": "In our tests on 74 crystals, none a known magnet or with a U, 83 quadrupole couplings lay typically 10% from the measured ones, but small ones can be far off, and in four salts with nearly degenerate d orbitals Fe's Mössbauer splittings were mostly 1.6 to 3 times too large."}, "notes": ["The gradients are for atoms at rest. Vzz is the tensor's principal value of largest size. A coupling is the size of eQVzz/h, for the isotope's tabulated quadrupole moment Q (Stone, IAEA, INDC(NDS)-0833, 2021). A site's number counts its element's sites in the structure's order.", "Spin–orbit coupling is left out, which can move the gradients at and beside Sb. In our tests it moved some heavy elements' by next to nothing, and Bi's in Bi₂Se₃ by over half.", "The gradient at Ni is less sure than the known error says. In our repeats of gradients over 0.3 × 10²¹ V/m² that passed our other checks, our DFT code's and VASP's sizes differed by over a quarter at 17 of 48 sites of Ni and 12 of 44 of Ir, against 4% of all others.", "The gradients are those of the magnetic state, whose order, uneven filling of the orbitals or slight distortion can give a site a gradient or an asymmetry that the structure's symmetry forbids. Where it makes a site's atoms differ, the largest is given. An NQR line leaves out the hyperfine field of that order, which would split it.", "The remaining notes are on the crystal's structure and ground state.", "r²SCAN can give a metal moments that are too large, or that the real one lacks, and can choose the wrong order."], "caution": "Some of these results are doubtful; see the notes after them.", "structure": {"cell": {"a": 9.04, "b": 5.617, "c": 9.483}, "sites": [["Ni", "2a", 0, 0, 0], ["Pd", "2b", 0.5, 0, 0.1357], ["Pd", "2b", 0.5, 0, 0.6372], ["Pd", "4c", 0.2506, 0, 0.8129], ["Pd", "4c", 0.2538, 0, 0.3108], ["Pd", "4d", 0, 0.2507, 0.247], ["Pd", "4e", 0.5, 0.2497, 0.8877], ["Pd", "8f", 0.2415, 0.2477, 0.0604], ["Sb", "2a", 0, 0, 0.4902]], "relaxed_in": "r²SCAN", "starting_structure": "a calculated one from the Alexandria database"}, "values": {"sites": {"Ni": {"Vzz_1e21_V_per_m2": -4.29, "asymmetry": 0.42, "isotope": "61Ni", "quadrupole_coupling_size_MHz": 16.8, "highest_NQR_line_MHz": 8.64}, "Pd1": {"Vzz_1e21_V_per_m2": -2.0, "asymmetry": 0.2, "isotope": "105Pd", "quadrupole_coupling_size_MHz": 31.8, "highest_NQR_line_MHz": 9.48}, "Pd2": {"Vzz_1e21_V_per_m2": -1.91, "asymmetry": 0.31, "isotope": "105Pd", "quadrupole_coupling_size_MHz": 30.4, "highest_NQR_line_MHz": 8.96}, "Pd3": {"Vzz_1e21_V_per_m2": -0.31, "asymmetry": 0.21, "isotope": "105Pd", "quadrupole_coupling_size_MHz": 4.98, "highest_NQR_line_MHz": 1.48}, "Pd4": {"Vzz_1e21_V_per_m2": -0.67, "asymmetry": 0.93, "isotope": "105Pd", "quadrupole_coupling_size_MHz": 10.7, "highest_NQR_line_MHz": 2.87}, "Pd5": {"Vzz_1e21_V_per_m2": 5.24, "asymmetry": 0.33, "isotope": "105Pd", "quadrupole_coupling_size_MHz": 83.6, "highest_NQR_line_MHz": 24.6}, "Pd6": {"Vzz_1e21_V_per_m2": -1.12, "asymmetry": 0.72, "isotope": "105Pd", "quadrupole_coupling_size_MHz": 17.8, "highest_NQR_line_MHz": 4.93}, "Pd7": {"Vzz_1e21_V_per_m2": 4.08, "asymmetry": 0.12, "isotope": "105Pd", "quadrupole_coupling_size_MHz": 65.1, "highest_NQR_line_MHz": 19.5}, "Sb": {"Vzz_1e21_V_per_m2": -4.88, "asymmetry": 0.26, "Vzz_axis": "along a", "isotope": "121Sb", "quadrupole_coupling_size_MHz": 64.0, "highest_NQR_line_MHz": 18.9}}}, "ground_state": {"method": "r²SCAN", "program": "our DFT code", "energy_above_hull_meV_per_atom": 41, "magnetic_order": "ferromagnetic"}, "notes_on_the_results": {"notes": ["By Löwdin's projections, Sb's p orbital along the axis of Vzz holds 1.07 electrons, and the two across it 1.06 each on average. These counts move charge from anions to cations, so they compare only between sites with like neighbours, and to about 0.03 electron. In our tests an imbalance of under 0.2 electron followed the gradient poorly.", "The gradient at Pd1, Pd2, Pd3, Pd4, Pd5, Pd6 and Pd7 is what is left of large parts that cancel. In our repeats of gradients over 0.3 × 10²¹ V/m² that passed our other checks, our DFT code's and VASP's sizes differed by over a quarter at 3 of 36 sites of Pd and 12 of 55 of Pt.", "At Ni, Pd1, Pd2, Pd3, Pd4, Pd5, Pd6 and Pd7, a coarser mesh of k-points may change the gradient by up to a quarter, or by 0.04 × 10²¹ V/m² where it is small.", "Where the asymmetry is near 1, Vzz's sign and axis say little."]}, "run_times": {"this_property": ["Our DFT code, r²SCAN single point with electric field gradients, 2 runs (16 atoms, spin-polarised): 4.6 min (360 k-points) and 11 min (864 k-points) on 16 vCPUs (Intel Xeon).", "Our DFT code, r²SCAN single point (16 atoms, 960 k-points, spin-polarised): 7.3 min on 16 vCPUs (Intel Xeon).", "Together these used 6.0 vCPU-hours."]}}